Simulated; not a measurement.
{"material": "amorphous Sc₀.₉Zr₀.₁O₁.₅₅ on 4H-SiC", "family": "amorphous insulators on GaN and silicon carbide", "design": {"channel": "4H-SiC", "host": "Sc", "guest": "Zr", "share": 0.1, "nitrogen": 0}, "what": "one cell of amorphous Sc₀.₉Zr₀.₁O₁.₅₅", "formula": "Sc36Zr4O62", "method": "Quenched from the melt with the learned potential PET-MAD, which also gave the vibrations, and relaxed with its cell in r²SCAN (our DFT code). The gap with vibrations is from one snapshot, so its difference from the gap at rest is noisy. A gap is at Γ. It passes over one filled level for every 20 anions, and up to as many empty ones that are spread over fewer than ten atoms. The optical permittivity is from r²SCAN in VASP.", "check_against_measurements": {"summary": "Barriers for holes were compared with 18 photoemission values from three groups, mostly of simple oxides on GaN. A change of insulator within one group's values was 0.63 eV off, against 1.03 eV for predicting no change, but among the metal oxides alone it was hardly better than predicting no change. Barriers for electrons failed the same check (1.6 eV off, no better than no change), and oxynitrides, the interface's own dipole and the other properties are unchecked.", "properties": {"barrier for holes": {"bar": "missed, with an error in a change of 0.63 eV, where 0.5 was allowed and predicting no change gives 1.03", "least_change_taken_as_resolved": "0.65 eV"}}, "failed": {"barrier for electrons": "an error in a change of 1.63 eV, against a bar of 0.50 and 1.60 for predicting no change"}}, "known_limit": "Against 12 measured cases on GaN and SiC, ten of this method's conduction edges were within about 0.8 eV, as often high as low. MgO's was about 3 eV too low, and that of an oxide of Al and Ti 1.5 eV too high. So a change in the barrier for electrons between insulators was no better than predicting none.", "caveats": ["By our own rule, a cell is partly crystallised if its cations' strongest Bragg peak is over half a perfect crystal's. Glassy ones have 0.15 to 0.4 of it, and some lie between.", "The hybrid's gaps of these glasses can miss those of real films by about 2 eV either way. Silica's is 9.9 eV against a measured 8.9 (Afanas'ev and Stesmans, 2000), and MgO's barriers on GaN are 2.3 eV for holes and 0.1 for electrons, against a measured 1.2 and 2.8 (Supardan and colleagues, 2019)."], "quench_ps": 14.4, "partly_crystallised": true, "gap_ev": {"r2scan": 4.074, "hse06": 5.165, "dielectric_dependent_pbe0": 5.811, "dielectric_dependent_pbe0_with_vibrations": 5.494}, "cations": {"Sc": {"anions_around": 6.028, "median_bond_angstrom": 2.113}, "Zr": {"anions_around": 7.0, "median_bond_angstrom": 2.156}}, "largest_force_left_ev_angstrom": 0.027, "structure_from_learned_potential": {"lattice_angstrom": [[10.957, 0.0, 0.0], [0.0, 10.957, 0.0], [0.0, 0.0, 10.957]], "sites_fractional": [["O", 0.5518, 0.5365, 0.8659], ["Sc", 0.663, 0.7144, 0.5824], ["Sc", 0.6964, 0.239, 0.9431], ["O", 0.5344, 0.5575, 0.603], ["Sc", 0.9392, 0.7287, 0.4245], ["O", 0.3104, 0.7038, 0.6089], ["O", 0.245, 0.2884, 0.6239], ["Sc", 0.8898, 0.9567, 0.6154], ["O", 0.0786, 0.9906, 0.6012], ["O", 0.1938, 0.732, 0.0733], ["Sc", 0.3369, 0.9141, 0.9004], ["O", 0.4109, 0.231, 0.0644], ["O", 0.7855, 0.5849, 0.7002], ["O", 0.9426, 0.777, 0.6085], ["Sc", 0.3727, 0.7077, 0.1007], ["Sc", 0.915, 0.7033, 0.1212], ["O", 0.9163, 0.1417, 0.7061], ["O", 0.4017, 0.734, 0.9126], ["Sc", 0.0466, 0.4517, 0.3517], ["O", 0.0702, 0.6348, 0.7365], ["O", 0.1232, 0.791, 0.4429], ["Sc", 0.5864, 0.9531, 0.7484], ["O", 0.2181, 0.0259, 0.9801], ["Zr", 0.9013, 0.446, 0.6107], ["O", 0.1094, 0.3421, 0.9449], ["O", 0.0283, 0.3663, 0.7116], ["O", 0.3237, 0.6701, 0.285], ["O", 0.4199, 0.0281, 0.7877], ["O", 0.7098, 0.895, 0.6084], ["O", 0.5758, 0.2886, 0.7896], ["Sc", 0.4155, 0.6351, 0.7429], ["Sc", 0.6497, 0.9931, 0.4514], ["Sc", 0.8432, 0.9568, 0.253], ["O", 0.5724, 0.0923, 0.6102], ["O", 0.3456, 0.3071, 0.8457], ["O", 0.6242, 0.894, 0.9321], ["O", 0.7718, 0.5962, 0.1687], ["Sc", 0.6478, 0.6859, 0.2897], ["O", 0.9078, 0.8969, 0.8145], ["Sc", 0.1557, 0.7555, 0.2574], ["Zr", 0.5826, 0.9354, 0.1292], ["O", 0.791, 0.1109, 0.5175], ["O", 0.3857, 0.5177, 0.0843], ["O", 0.9577, 0.0918, 0.9732], ["O", 0.1345, 0.1601, 0.7949], ["Sc", 0.1978, 0.3962, 0.7819], ["Sc", 0.9622, 0.2636, 0.8604], ["O", 0.2091, 0.9378, 0.2693], ["Sc", 0.8036, 0.9775, 0.9456], ["Sc", 0.8356, 0.2219, 0.3688], ["Sc", 0.3686, 0.4763, 0.2566], ["O", 0.1792, 0.1931, 0.1487], ["Sc", 0.3078, 0.2774, 0.4457], ["Sc", 0.1545, 0.672, 0.9022], ["O", 0.5393, 0.7859, 0.4594], ["Sc", 0.0858, 0.984, 0.3948], ["O", 0.9832, 0.5502, 0.4932], ["O", 0.4783, 0.0536, 0.2408], ["Sc", 0.6429, 0.4583, 0.7298], ["Sc", 0.5845, 0.7151, 0.9297], ["O", 0.9356, 0.3475, 0.245], ["O", 0.7257, 0.3682, 0.5652], ["O", 0.6954, 0.3392, 0.3042], ["O", 0.2771, 0.5484, 0.8293], ["Sc", 0.56, 0.2153, 0.1986], ["Sc", 0.4291, 0.2074, 0.7048], ["O", 0.8557, 0.3002, 0.0226], ["O", 0.1774, 0.1441, 0.4447], ["Sc", 0.137, 0.779, 0.6283], ["O", 0.5643, 0.761, 0.7431], ["Sc", 0.0031, 0.2097, 0.1311], ["Sc", 0.5766, 0.4004, 0.4423], ["Zr", 0.0848, 0.1873, 0.6079], ["Sc", 0.2421, 0.2117, 0.9723], ["Sc", 0.9116, 0.7062, 0.7777], ["Sc", 0.4587, 0.394, 0.9703], ["O", 0.7977, 0.339, 0.7888], ["O", 0.9594, 0.1019, 0.2742], ["O", 0.4021, 0.907, 0.0782], ["O", 0.2278, 0.4239, 0.367], ["Sc", 0.3029, 0.0466, 0.1664], ["O", 0.7618, 0.6666, 0.4307], ["O", 0.5609, 0.7347, 0.1179], ["Sc", 0.0731, 0.9997, 0.8529], ["O", 0.9794, 0.8272, 0.2441], ["O", 0.8955, 0.9202, 0.4297], ["O", 0.6708, 0.8735, 0.2867], ["O", 0.71, 0.0988, 0.3061], ["Sc", 0.407, 0.6742, 0.4565], ["O", 0.4468, 0.3174, 0.3144], ["O", 0.8075, 0.8671, 0.0887], ["O", 0.5176, 0.5516, 0.3491], ["O", 0.9669, 0.3045, 0.4918], ["Zr", 0.7302, 0.1951, 0.6673], ["O", 0.6673, 0.0965, 0.0637], ["O", 0.9692, 0.6701, 0.9524], ["Sc", 0.7795, 0.4143, 0.1555], ["O", 0.1807, 0.8428, 0.8133], ["O", 0.7114, 0.0866, 0.8187], ["O", 0.6201, 0.3557, 0.0634], ["O", 0.0293, 0.6069, 0.2579], ["O", 0.4643, 0.3039, 0.5485]]}, "structure_after_r2scan": {"lattice_angstrom": [[11.046, 0.012, -0.048], [0.012, 10.813, 0.006], [-0.048, 0.006, 10.978]], "sites_fractional": [["O", 0.552, 0.536, 0.8648], ["Sc", 0.6651, 0.7139, 0.5842], ["Sc", 0.6946, 0.2396, 0.9422], ["O", 0.5368, 0.5595, 0.601], ["Sc", 0.9399, 0.7275, 0.4246], ["O", 0.312, 0.7034, 0.6069], ["O", 0.2419, 0.2905, 0.6234], ["Sc", 0.8913, 0.9561, 0.6159], ["O", 0.0779, 0.9909, 0.5998], ["O", 0.1954, 0.7322, 0.0739], ["Sc", 0.3368, 0.9153, 0.8985], ["O", 0.4071, 0.2327, 0.066], ["O", 0.7859, 0.5857, 0.6998], ["O", 0.9471, 0.7743, 0.6096], ["Sc", 0.3737, 0.7101, 0.1007], ["Sc", 0.9196, 0.7027, 0.1206], ["O", 0.9155, 0.1395, 0.7075], ["O", 0.4027, 0.735, 0.9121], ["Sc", 0.0467, 0.4496, 0.3512], ["O", 0.0737, 0.6278, 0.7374], ["O", 0.1226, 0.7909, 0.4428], ["Sc", 0.5879, 0.9522, 0.7494], ["O", 0.2184, 0.0266, 0.9794], ["Zr", 0.8991, 0.4446, 0.6082], ["O", 0.1077, 0.3474, 0.9413], ["O", 0.0257, 0.3657, 0.7097], ["O", 0.3268, 0.674, 0.2858], ["O", 0.4216, 0.0282, 0.7865], ["O", 0.7144, 0.8932, 0.6147], ["O", 0.575, 0.2893, 0.7907], ["Sc", 0.4165, 0.6353, 0.7422], ["Sc", 0.65, 0.9867, 0.4533], ["Sc", 0.8414, 0.9539, 0.2543], ["O", 0.5741, 0.0912, 0.6103], ["O", 0.3428, 0.3067, 0.8447], ["O", 0.6271, 0.8935, 0.9326], ["O", 0.775, 0.5966, 0.1673], ["Sc", 0.6517, 0.6813, 0.2845], ["O", 0.9096, 0.8948, 0.8159], ["Sc", 0.1576, 0.7555, 0.2581], ["Zr", 0.5829, 0.9363, 0.1281], ["O", 0.7911, 0.1082, 0.5181], ["O", 0.3862, 0.5184, 0.086], ["O", 0.959, 0.0918, 0.9741], ["O", 0.1323, 0.1611, 0.7957], ["Sc", 0.1947, 0.3995, 0.7785], ["Sc", 0.9604, 0.2653, 0.86], ["O", 0.2092, 0.9395, 0.2694], ["Sc", 0.8061, 0.9759, 0.9457], ["Sc", 0.8323, 0.2205, 0.3689], ["Sc", 0.3675, 0.4791, 0.2585], ["O", 0.1756, 0.1941, 0.1475], ["Sc", 0.3061, 0.2779, 0.4472], ["Sc", 0.1565, 0.6699, 0.9036], ["O", 0.5408, 0.7992, 0.4672], ["Sc", 0.0848, 0.985, 0.3923], ["O", 0.9832, 0.5484, 0.4918], ["O", 0.4783, 0.0539, 0.2388], ["Sc", 0.6438, 0.4581, 0.7295], ["Sc", 0.584, 0.7139, 0.9301], ["O", 0.9319, 0.3468, 0.2455], ["O", 0.7234, 0.3672, 0.5638], ["O", 0.6925, 0.3396, 0.3033], ["O", 0.2819, 0.5479, 0.8311], ["Sc", 0.5568, 0.2182, 0.1982], ["Sc", 0.4293, 0.208, 0.7062], ["O", 0.8539, 0.3005, 0.0212], ["O", 0.1745, 0.1462, 0.4439], ["Sc", 0.139, 0.7759, 0.6274], ["O", 0.5636, 0.7607, 0.7438], ["Sc", 0.0005, 0.2084, 0.1319], ["Sc", 0.5743, 0.4001, 0.443], ["Zr", 0.0835, 0.188, 0.608], ["Sc", 0.2382, 0.2152, 0.9717], ["Sc", 0.9156, 0.7034, 0.7778], ["Sc", 0.4556, 0.3956, 0.9686], ["O", 0.7967, 0.3403, 0.7872], ["O", 0.9562, 0.1007, 0.2757], ["O", 0.4031, 0.909, 0.0758], ["O", 0.2276, 0.4253, 0.3671], ["Sc", 0.3036, 0.0476, 0.1647], ["O", 0.7611, 0.6669, 0.4309], ["O", 0.561, 0.7332, 0.1167], ["Sc", 0.0733, 0.999, 0.8542], ["O", 0.9814, 0.8287, 0.2457], ["O", 0.8922, 0.9169, 0.4307], ["O", 0.6705, 0.8698, 0.2852], ["O", 0.7083, 0.096, 0.3082], ["Sc", 0.4121, 0.6822, 0.4569], ["O", 0.4459, 0.3184, 0.3168], ["O", 0.81, 0.8649, 0.0891], ["O", 0.5187, 0.5554, 0.35], ["O", 0.964, 0.3016, 0.4916], ["Zr", 0.7304, 0.1931, 0.6668], ["O", 0.6671, 0.0977, 0.0647], ["O", 0.9728, 0.6688, 0.9523], ["Sc", 0.7779, 0.4126, 0.1549], ["O", 0.1806, 0.8418, 0.8125], ["O", 0.7125, 0.0862, 0.8204], ["O", 0.6178, 0.3559, 0.0624], ["O", 0.0314, 0.6061, 0.2571], ["O", 0.4619, 0.3056, 0.5508]]}, "run_times": ["r²SCAN and HSE06 on the channel's crystal in our DFT code (8 atoms): 8 s on 16 vCPUs (Intel Xeon).", "melt, quench and vibrations of the glass with PET-MAD, 6 runs (102 atoms): 2,577 to 2,705 s each on 4 vCPUs (AMD EPYC).", "r²SCAN relaxation of the glass in our DFT code, 6 runs (102 atoms): 102 to 229 s each on 16 vCPUs (AMD EPYC, Intel Xeon).", "levels of the glass in our DFT code, once with HSE06 and twice with dielectric-dependent PBE0, 6 runs (102 atoms): 208 to 728 s each on 16 vCPUs (AMD EPYC, Intel Xeon).", "melt and quench of the insulator on the channel with PET-MAD, 10 runs (282 atoms): 1,263 to 1,778 s each on 16 vCPUs (AMD EPYC).", "r²SCAN relaxation of the stack in our DFT code, 10 runs (378 atoms): 177 to 737 s each on 16 vCPUs (AMD EPYC, Intel Xeon)."]}